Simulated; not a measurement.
{"material": "amorphous Y₀.₆La₀.₄O₁.₅ on InAs", "family": "amorphous insulators on silicon, germanium and other cubic channels", "design": {"channel": "InAs", "host": "Y", "guest": "La", "share": 0.4, "nitrogen": 0}, "what": "one periodic stack of amorphous Y₀.₆La₀.₄O₁.₅ and InAs(001), with two interfaces", "formula": "In48La23Y35As40O99", "method": "A stack is periodic, with two abrupt interfaces on InAs(001), and has no native oxide, interlayer, hydrogen or fixed charge. Both of the channel's faces end in In. The insulator has just enough extra anions to take the electrons of the faces' cut bonds. The insulator was melted and quenched between the faces by the learned potential PET-MAD, with every mass set to 25 u, under restraints that keep the channel whole, its back bonds free of anions, the anions apart and the film unpolarised. Then r²SCAN relaxed it for up to about eight steps at one k-point, with the channel's inner planes held, and lined up the two sides by the potentials at their atoms. The insulator's edges are medians over 6 cells of the glass alone, which PET-MAD quenched and r²SCAN relaxed. They are from PBE0 with 1/ε∞ of exact exchange, in one snapshot of PET-MAD's zero-point and 300 K vibrations. The channel's edges are HSE06's at r²SCAN's lattice, with the valence edge raised as spin–orbit coupling raises r²SCAN's. The code is our DFT code, but for the channel's lattice and spin–orbit shift and the glass's ε∞, which are VASP's.", "check_against_measurements": {"summary": "This method failed its check, against internal photoemission from one group on 12 channels and photoemission from seven groups on silicon. Between channels, a change in the insulator's conduction edge over the channel's valence edge was 0.68 eV off (root mean square), where 0.5 was allowed and predicting no change gives 0.70. A change of insulator was 0.69 eV off for electrons, against 0.64, and 0.87 for holes, against 0.92. Without silica, both were about twice as far off as predicting no change. Against internal photoemission, the conduction edges of insulators other than silica lay 0.5 eV too low on silicon, on average, and 0.5 eV too high on germanium. Barriers for holes were 0.7 eV too high on average, and Al₂O₃'s and HfO₂'s on silicon 0.9 to 2.3 eV too high. Nine of the alloy channels weren't compared, SiGe among them. The channel's gap, which the barrier for electrons subtracts, is unchecked, as are the density, the permittivity and the bonds.", "properties": {}}, "caveats": ["The potential feels no long-range field, and it sets where the ions near the interface end up, and so the interface's dipole. Melting eight pairs again in r²SCAN moved their mean barriers by up to 0.7 eV, and the standard errors leave that out.", "A stack has a gap if r²SCAN gives it over 0.3 eV at its one k-point. The others are averaged in, and the mean is unsound if they are the majority.", "By our own rule, a cell is partly crystallised if its cations' strongest Bragg peak is over half a perfect crystal's. Glassy ones have 0.15 to 0.4 of it, and some lie between.", "The hybrid's gaps of these glasses can miss those of real films by about 2 eV either way. Silica's is 9.9 eV against a measured 8.9 (Afanas'ev and Stesmans, 2000)."], "this_stack": {"electron_barrier_ev": 3.03, "hole_barrier_ev": 2.071, "r2scan_gap_at_one_k_point_ev": 1.148}, "mean_of_all_stacks": {"electron_barrier_ev": 3.129, "hole_barrier_ev": 1.969, "percent_with_a_gap": 100.0}, "partly_crystallised": false, "strongest_bragg_peak_of_the_cations": 0.46, "mean_atom_of_the_channel_faces": {"bonds_to_insulator_anions": 2.125, "bonds_to_insulator_cations": 0.0, "bonds_along_the_face": 0.0, "share_with_under_four_bonds": 0.0}, "largest_force_left_ev_angstrom": 0.504, "quench_ps": 13.8, "structure_from_learned_potential": {"lattice_angstrom": [[12.219, 0.0, 0.0], [0.0, 12.219, 0.0], [0.0, 0.0, 34.353]], "sites_fractional": [["In", 0.0416, 0.032, 0.4506], ["In", 0.2555, 0.2691, 0.4449], ["In", 0.9465, 0.4524, 0.4505], ["In", 0.2588, 0.7575, 0.4357], ["In", 0.5497, 0.0278, 0.4441], ["In", 0.7643, 0.2377, 0.4355], ["In", 0.5277, 0.5031, 0.4602], ["In", 0.7386, 0.7234, 0.4364], ["As", 0.1166, 0.3855, 0.4045], ["As", 0.3872, 0.1295, 0.4057], ["As", 0.1238, 0.8846, 0.3987], ["As", 0.3929, 0.6138, 0.4046], ["As", 0.6265, 0.3778, 0.4045], ["As", 0.9004, 0.1186, 0.3968], ["As", 0.6363, 0.8787, 0.3976], ["As", 0.8792, 0.6073, 0.3989], ["In", 0.0082, 0.2572, 0.3545], ["In", 0.2556, 0.0039, 0.3559], ["In", 0.0022, 0.7516, 0.3554], ["In", 0.2548, 0.5063, 0.358], ["In", 0.5029, 0.2541, 0.3567], ["In", 0.7606, 0.006, 0.3539], ["In", 0.4995, 0.7481, 0.3565], ["In", 0.7453, 0.496, 0.3543], ["As", 0.125, 0.125, 0.3112], ["As", 0.375, 0.375, 0.3112], ["As", 0.125, 0.625, 0.3112], ["As", 0.375, 0.875, 0.3112], ["As", 0.625, 0.125, 0.3112], ["As", 0.875, 0.375, 0.3112], ["As", 0.625, 0.625, 0.3112], ["As", 0.875, 0.875, 0.3112], ["In", 0.0, 0.0, 0.2668], ["In", 0.25, 0.25, 0.2668], ["In", 0.0, 0.5, 0.2668], ["In", 0.25, 0.75, 0.2668], ["In", 0.5, 0.0, 0.2668], ["In", 0.75, 0.25, 0.2668], ["In", 0.5, 0.5, 0.2668], ["In", 0.75, 0.75, 0.2668], ["As", 0.125, 0.375, 0.2223], ["As", 0.375, 0.125, 0.2223], ["As", 0.125, 0.875, 0.2223], ["As", 0.375, 0.625, 0.2223], ["As", 0.625, 0.375, 0.2223], ["As", 0.875, 0.125, 0.2223], ["As", 0.625, 0.875, 0.2223], ["As", 0.875, 0.625, 0.2223], ["In", 0.0, 0.25, 0.1778], ["In", 0.25, 0.0, 0.1778], ["In", 0.0, 0.75, 0.1778], ["In", 0.25, 0.5, 0.1778], ["In", 0.5, 0.25, 0.1778], ["In", 0.75, 0.0, 0.1778], ["In", 0.5, 0.75, 0.1778], ["In", 0.75, 0.5, 0.1778], ["As", 0.125, 0.125, 0.1334], ["As", 0.375, 0.375, 0.1334], ["As", 0.125, 0.625, 0.1334], ["As", 0.375, 0.875, 0.1334], ["As", 0.625, 0.125, 0.1334], ["As", 0.875, 0.375, 0.1334], ["As", 0.625, 0.625, 0.1334], ["As", 0.875, 0.875, 0.1334], ["In", 0.994, 0.0024, 0.0902], ["In", 0.253, 0.2511, 0.0879], ["In", 0.997, 0.5033, 0.0894], ["In", 0.2443, 0.7564, 0.0903], ["In", 0.4918, 0.0102, 0.0875], ["In", 0.7417, 0.2611, 0.09], ["In", 0.4954, 0.5031, 0.0874], ["In", 0.747, 0.7561, 0.0906], ["As", 0.1307, 0.385, 0.0447], ["As", 0.3701, 0.1342, 0.0362], ["As", 0.1161, 0.8764, 0.0452], ["As", 0.3683, 0.6373, 0.044], ["As", 0.6232, 0.3825, 0.0392], ["As", 0.8671, 0.1334, 0.0492], ["As", 0.6346, 0.8948, 0.0462], ["As", 0.8681, 0.6301, 0.0468], ["In", 0.0045, 0.2475, 0.0077], ["In", 0.2111, 0.0233, 0.9994], ["In", 0.9922, 0.7471, 0.0004], ["In", 0.2187, 0.5365, 0.9998], ["In", 0.5174, 0.2483, 0.9906], ["In", 0.7292, 0.0407, 0.9994], ["In", 0.5085, 0.7669, 0.0075], ["In", 0.7298, 0.5366, 0.9983], ["O", 0.3646, 0.8527, 0.4686], ["O", 0.7401, 0.713, 0.659], ["Y", 0.2605, 0.2802, 0.9092], ["Y", 0.5056, 0.3898, 0.6626], ["O", 0.2448, 0.8608, 0.6411], ["O", 0.0996, 0.3958, 0.6151], ["O", 0.6467, 0.276, 0.6399], ["O", 0.7599, 0.0023, 0.5527], ["La", 0.9922, 0.4424, 0.5574], ["O", 0.7234, 0.1264, 0.8008], ["O", 0.507, 0.026, 0.6117], ["O", 0.3504, 0.4082, 0.8793], ["O", 0.1297, 0.0483, 0.7263], ["O", 0.1522, 0.4394, 0.8263], ["Y", 0.0418, 0.0795, 0.8458], ["O", 0.8986, 0.5892, 0.5817], ["La", 0.5697, 0.7595, 0.8593], ["Y", 0.913, 0.7498, 0.6945], ["O", 0.0938, 0.1313, 0.9774], ["La", 0.4705, 0.5334, 0.9217], ["O", 0.2558, 0.4026, 0.5527], ["O", 0.4718, 0.4046, 0.5966], ["Y", 0.5432, 0.2727, 0.8812], ["Y", 0.7794, 0.4694, 0.7295], ["Y", 0.6571, 0.3504, 0.5821], ["O", 0.4839, 0.239, 0.7031], ["Y", 0.7484, 0.747, 0.936], ["O", 0.4119, 0.1484, 0.9027], ["Y", 0.8295, 0.1929, 0.5296], ["O", 0.391, 0.6367, 0.533], ["O", 0.6575, 0.489, 0.6811], ["Y", 0.5579, 0.0499, 0.5499], ["O", 0.5817, 0.9397, 0.4965], ["O", 0.0995, 0.304, 0.7061], ["Y", 0.8385, 0.2308, 0.9246], ["Y", 0.988, 0.7594, 0.8722], ["O", 0.1705, 0.9323, 0.9503], ["La", 0.2743, 0.7736, 0.9397], ["O", 0.7067, 0.1869, 0.8798], ["O", 0.2179, 0.6441, 0.8199], ["La", 0.788, 0.8884, 0.6106], ["O", 0.4515, 0.7427, 0.8081], ["La", 0.0352, 0.1952, 0.7546], ["O", 0.6657, 0.6082, 0.7487], ["O", 0.255, 0.1052, 0.6428], ["O", 0.6162, 0.6538, 0.4722], ["O", 0.383, 0.676, 0.8868], ["O", 0.8296, 0.7732, 0.4874], ["O", 0.6232, 0.6652, 0.9813], ["Y", 0.8042, 0.5485, 0.6368], ["O", 0.1902, 0.0263, 0.5659], ["La", 0.1411, 0.2034, 0.5972], ["O", 0.1692, 0.1366, 0.4707], ["O", 0.5936, 0.1063, 0.9696], ["O", 0.0174, 0.1324, 0.6392], ["Y", 0.7921, 0.725, 0.785], ["O", 0.9575, 0.2314, 0.82], ["O", 0.4593, 0.2436, 0.8251], ["O", 0.187, 0.5841, 0.7327], ["O", 0.4104, 0.1374, 0.5276], ["Y", 0.0224, 0.3592, 0.858], ["Y", 0.7958, 0.021, 0.7528], ["O", 0.9169, 0.8229, 0.9536], ["O", 0.1888, 0.6095, 0.6375], ["Y", 0.5894, 0.6521, 0.6918], ["Y", 0.5894, 0.4994, 0.7976], ["Y", 0.2896, 0.8037, 0.8396], ["O", 0.1942, 0.2112, 0.8582], ["O", 0.8155, 0.7265, 0.8795], ["Y", 0.4851, 0.7859, 0.5102], ["La", 0.5906, 0.1037, 0.6637], ["O", 0.6225, 0.7349, 0.5539], ["O", 0.8986, 0.6064, 0.7407], ["O", 0.9815, 0.1581, 0.9002], ["La", 0.0983, 0.9755, 0.6654], ["O", 0.9907, 0.17, 0.5573], ["Y", 0.3314, 0.9739, 0.6041], ["Y", 0.0229, 0.9883, 0.5441], ["O", 0.8169, 0.5732, 0.9466], ["O", 0.9702, 0.7407, 0.8087], ["O", 0.6255, 0.625, 0.903], ["Y", 0.3088, 0.3543, 0.8118], ["Y", 0.2518, 0.5512, 0.5119], ["La", 0.4288, 0.323, 0.5314], ["O", 0.1673, 0.7517, 0.8874], ["Y", 0.0395, 0.6969, 0.6039], ["O", 0.181, 0.9637, 0.8312], ["O", 0.834, 0.3375, 0.573], ["O", 0.4088, 0.9178, 0.8737], ["O", 0.9119, 0.34, 0.9703], ["La", 0.0466, 0.5713, 0.7886], ["La", 0.2599, 0.722, 0.6851], ["Y", 0.333, 0.6387, 0.7704], ["O", 0.9348, 0.5483, 0.5002], ["Y", 0.9942, 0.9987, 0.9383], ["O", 0.1266, 0.3984, 0.9136], ["O", 0.2953, 0.5682, 0.9476], ["La", 0.3403, 0.0793, 0.8379], ["Y", 0.7807, 0.2967, 0.8234], ["Y", 0.2717, 0.4661, 0.6128], ["Y", 0.7666, 0.9448, 0.4934], ["La", 0.7424, 0.6087, 0.5284], ["O", 0.2746, 0.8209, 0.7711], ["La", 0.0979, 0.8918, 0.7687], ["O", 0.8672, 0.3844, 0.8918], ["O", 0.4075, 0.9074, 0.5497], ["O", 0.4148, 0.4823, 0.7859], ["O", 0.9582, 0.0219, 0.7902], ["O", 0.6443, 0.4094, 0.853], ["Y", 0.4973, 0.9902, 0.9252], ["Y", 0.9786, 0.4889, 0.9397], ["La", 0.2864, 1.0, 0.503], ["O", 0.0807, 0.6163, 0.9757], ["Y", 0.0208, 0.7237, 0.5049], ["O", 0.4445, 0.0352, 0.7848], ["Y", 0.7769, 0.5424, 0.8726], ["O", 0.681, 0.5299, 0.5896], ["Y", 0.2073, 0.5574, 0.878], ["O", 0.693, 0.1077, 0.4664], ["O", 0.3171, 0.3737, 0.6629], ["O", 0.8687, 0.1586, 0.7198], ["La", 0.5099, 0.6047, 0.5864], ["O", 0.7629, 0.0401, 0.6449], ["O", 0.9761, 0.8198, 0.5593], ["O", 0.2533, 0.2369, 0.7696], ["O", 0.9491, 0.9449, 0.8771], ["O", 0.6854, 0.8722, 0.8104], ["O", 0.9148, 0.0459, 0.494], ["O", 0.9498, 0.8504, 0.6396], ["O", 0.9647, 0.6173, 0.6556], ["O", 0.0147, 0.5733, 0.8816], ["O", 0.8346, 0.0652, 0.954], ["O", 0.1637, 0.6617, 0.4726], ["O", 0.8279, 0.8474, 0.7391], ["La", 0.7601, 0.9967, 0.8562], ["O", 0.6198, 0.0266, 0.7289], ["O", 0.6839, 0.6275, 0.8255], ["O", 0.8904, 0.4546, 0.8155], ["La", 0.0747, 0.474, 0.681], ["O", 0.4604, 0.5827, 0.6515], ["O", 0.5767, 0.4593, 0.5179], ["La", 0.5548, 0.1831, 0.7667], ["O", 0.4353, 0.8617, 0.9638], ["O", 0.8631, 0.3184, 0.4787], ["La", 0.8632, 0.2167, 0.6563], ["O", 0.0842, 0.8107, 0.7065], ["O", 0.6849, 0.3621, 0.7711], ["O", 0.113, 0.6125, 0.5503], ["O", 0.5111, 0.3465, 0.9413], ["La", 0.2778, 0.2208, 0.7023], ["O", 0.4418, 0.7289, 0.7205], ["O", 0.6486, 0.9018, 0.9051], ["O", 0.0999, 0.9085, 0.4944], ["O", 0.3468, 0.398, 0.4754], ["O", 0.8775, 0.4128, 0.6774], ["La", 0.5027, 0.8765, 0.7624], ["O", 0.6395, 0.211, 0.5456]]}, "structure_after_r2scan": {"lattice_angstrom": [[12.219, 0.0, 0.0], [0.0, 12.219, 0.0], [0.0, 0.0, 34.353]], "sites_fractional": [["In", 0.0373, 0.0294, 0.4546], ["In", 0.2506, 0.2639, 0.4431], ["In", 0.9429, 0.458, 0.4492], ["In", 0.2568, 0.756, 0.4367], ["In", 0.5459, 0.0255, 0.4456], ["In", 0.7553, 0.2376, 0.4318], ["In", 0.5016, 0.5233, 0.4686], ["In", 0.7406, 0.722, 0.4384], ["As", 0.1125, 0.3838, 0.4036], ["As", 0.3872, 0.1283, 0.4045], ["As", 0.1207, 0.8847, 0.4002], ["As", 0.3884, 0.613, 0.4039], ["As", 0.6149, 0.3829, 0.4067], ["As", 0.898, 0.1141, 0.3977], ["As", 0.6328, 0.8751, 0.3986], ["As", 0.8753, 0.6072, 0.3974], ["In", 0.0045, 0.2531, 0.3552], ["In", 0.2545, 0.003, 0.3574], ["In", 0.0019, 0.7514, 0.3566], ["In", 0.2512, 0.5028, 0.3585], ["In", 0.5045, 0.2555, 0.3574], ["In", 0.757, 0.0019, 0.3553], ["In", 0.4987, 0.7472, 0.3572], ["In", 0.739, 0.4904, 0.3556], ["As", 0.125, 0.125, 0.3112], ["As", 0.375, 0.375, 0.3112], ["As", 0.125, 0.625, 0.3112], ["As", 0.375, 0.875, 0.3112], ["As", 0.625, 0.125, 0.3112], ["As", 0.875, 0.375, 0.3112], ["As", 0.625, 0.625, 0.3112], ["As", 0.875, 0.875, 0.3112], ["In", 0.0, 0.0, 0.2668], ["In", 0.25, 0.25, 0.2668], ["In", 0.0, 0.5, 0.2668], ["In", 0.25, 0.75, 0.2668], ["In", 0.5, 0.0, 0.2668], ["In", 0.75, 0.25, 0.2668], ["In", 0.5, 0.5, 0.2668], ["In", 0.75, 0.75, 0.2668], ["As", 0.125, 0.375, 0.2223], ["As", 0.375, 0.125, 0.2223], ["As", 0.125, 0.875, 0.2223], ["As", 0.375, 0.625, 0.2223], ["As", 0.625, 0.375, 0.2223], ["As", 0.875, 0.125, 0.2223], ["As", 0.625, 0.875, 0.2223], ["As", 0.875, 0.625, 0.2223], ["In", 0.0, 0.25, 0.1778], ["In", 0.25, 0.0, 0.1778], ["In", 0.0, 0.75, 0.1778], ["In", 0.25, 0.5, 0.1778], ["In", 0.5, 0.25, 0.1778], ["In", 0.75, 0.0, 0.1778], ["In", 0.5, 0.75, 0.1778], ["In", 0.75, 0.5, 0.1778], ["As", 0.125, 0.125, 0.1334], ["As", 0.375, 0.375, 0.1334], ["As", 0.125, 0.625, 0.1334], ["As", 0.375, 0.875, 0.1334], ["As", 0.625, 0.125, 0.1334], ["As", 0.875, 0.375, 0.1334], ["As", 0.625, 0.625, 0.1334], ["As", 0.875, 0.875, 0.1334], ["In", 0.9941, 0.0019, 0.09], ["In", 0.2524, 0.2498, 0.0876], ["In", 0.0016, 0.4984, 0.0893], ["In", 0.2482, 0.7523, 0.0901], ["In", 0.4928, 0.0077, 0.0876], ["In", 0.7422, 0.2595, 0.089], ["In", 0.4975, 0.5, 0.0869], ["In", 0.7487, 0.754, 0.0899], ["As", 0.1308, 0.38, 0.0427], ["As", 0.3644, 0.1249, 0.037], ["As", 0.1149, 0.8703, 0.0466], ["As", 0.3691, 0.6307, 0.0434], ["As", 0.6196, 0.3762, 0.0372], ["As", 0.8658, 0.1302, 0.0481], ["As", 0.6353, 0.894, 0.0463], ["As", 0.8695, 0.622, 0.0481], ["In", 0.0015, 0.2437, 0.0055], ["In", 0.2057, 0.0135, 0.9995], ["In", 0.9925, 0.7406, 0.0023], ["In", 0.2204, 0.5312, 0.9978], ["In", 0.5033, 0.2385, 0.9912], ["In", 0.726, 0.0394, 0.9983], ["In", 0.5111, 0.7603, 0.0086], ["In", 0.7326, 0.5306, 0.9989], ["O", 0.3653, 0.8507, 0.4686], ["O", 0.7316, 0.6857, 0.6621], ["Y", 0.2776, 0.2762, 0.9137], ["Y", 0.5058, 0.359, 0.6624], ["O", 0.2249, 0.8386, 0.6379], ["O", 0.0977, 0.3869, 0.6155], ["O", 0.6598, 0.2474, 0.6424], ["O", 0.7427, 0.9691, 0.5558], ["La", 0.9969, 0.4381, 0.5586], ["O", 0.7239, 0.1125, 0.8022], ["O", 0.4937, 0.0179, 0.6128], ["O", 0.3431, 0.4012, 0.8767], ["O", 0.122, 0.0244, 0.7283], ["O", 0.1431, 0.4206, 0.8288], ["Y", 0.0396, 0.0554, 0.8456], ["O", 0.8893, 0.5874, 0.582], ["La", 0.5684, 0.7529, 0.8582], ["Y", 0.9037, 0.7274, 0.6955], ["O", 0.0858, 0.1185, 0.9783], ["La", 0.4654, 0.5202, 0.9157], ["O", 0.2767, 0.422, 0.5568], ["O", 0.4824, 0.3628, 0.5963], ["Y", 0.5371, 0.2582, 0.8808], ["Y", 0.7787, 0.4502, 0.7357], ["Y", 0.6609, 0.3241, 0.5848], ["O", 0.4813, 0.2131, 0.704], ["Y", 0.7459, 0.747, 0.9377], ["O", 0.4126, 0.1298, 0.9027], ["Y", 0.8401, 0.2089, 0.5245], ["O", 0.403, 0.6161, 0.5136], ["O", 0.647, 0.4622, 0.6828], ["Y", 0.5596, 0.0378, 0.5523], ["O", 0.5823, 0.935, 0.4965], ["O", 0.0808, 0.2575, 0.6938], ["Y", 0.8334, 0.2221, 0.9225], ["Y", 0.9862, 0.7435, 0.8717], ["O", 0.1688, 0.9228, 0.9501], ["La", 0.2793, 0.7685, 0.9362], ["O", 0.6983, 0.178, 0.8804], ["O", 0.2136, 0.6279, 0.8184], ["La", 0.788, 0.8658, 0.6104], ["O", 0.4504, 0.7254, 0.8059], ["La", 0.0309, 0.1745, 0.754], ["O", 0.6573, 0.5876, 0.7505], ["O", 0.2421, 0.0793, 0.6467], ["O", 0.6191, 0.6535, 0.4734], ["O", 0.3812, 0.6595, 0.8824], ["O", 0.8338, 0.7758, 0.4872], ["O", 0.6401, 0.6702, 0.9861], ["Y", 0.7967, 0.5273, 0.6386], ["O", 0.1929, 0.0282, 0.5664], ["La", 0.1348, 0.1965, 0.6048], ["O", 0.1702, 0.1315, 0.4694], ["O", 0.589, 0.1034, 0.9692], ["O", 0.9969, 0.0849, 0.6253], ["Y", 0.7876, 0.7073, 0.7856], ["O", 0.9633, 0.2121, 0.8203], ["O", 0.4509, 0.2284, 0.8262], ["O", 0.1768, 0.5588, 0.7341], ["O", 0.4211, 0.1264, 0.5224], ["Y", 0.0389, 0.3183, 0.8645], ["Y", 0.7868, 0.9952, 0.7558], ["O", 0.912, 0.8197, 0.9577], ["O", 0.1789, 0.5919, 0.641], ["Y", 0.5803, 0.6216, 0.6916], ["Y", 0.5794, 0.4861, 0.8008], ["Y", 0.288, 0.7852, 0.8376], ["O", 0.1972, 0.2015, 0.8625], ["O", 0.8161, 0.7111, 0.8829], ["Y", 0.4897, 0.7818, 0.5102], ["La", 0.5895, 0.0771, 0.6658], ["O", 0.6102, 0.7089, 0.5555], ["O", 0.8926, 0.593, 0.7402], ["O", 0.9775, 0.1471, 0.8989], ["La", 0.0862, 0.9552, 0.6658], ["O", 0.0027, 0.196, 0.5536], ["Y", 0.3221, 0.9575, 0.6051], ["Y", 0.0199, 0.997, 0.5506], ["O", 0.8134, 0.5564, 0.9457], ["O", 0.9641, 0.719, 0.8094], ["O", 0.6188, 0.6276, 0.9071], ["Y", 0.2986, 0.3369, 0.8125], ["Y", 0.2432, 0.5451, 0.5099], ["La", 0.4241, 0.3115, 0.5304], ["O", 0.1672, 0.738, 0.8858], ["Y", 0.0362, 0.6883, 0.6068], ["O", 0.1788, 0.9446, 0.8308], ["O", 0.8314, 0.3497, 0.5663], ["O", 0.4028, 0.8973, 0.8769], ["O", 0.9099, 0.3323, 0.9663], ["La", 0.038, 0.5477, 0.7881], ["La", 0.2454, 0.7071, 0.6868], ["Y", 0.3265, 0.6149, 0.7691], ["O", 0.934, 0.5449, 0.5004], ["Y", 0.9903, 0.9884, 0.9393], ["O", 0.1311, 0.3838, 0.9184], ["O", 0.293, 0.5649, 0.9456], ["La", 0.3356, 0.0624, 0.8418], ["Y", 0.7924, 0.2832, 0.8221], ["Y", 0.2768, 0.4581, 0.6191], ["Y", 0.7667, 0.9436, 0.4956], ["La", 0.7445, 0.5894, 0.532], ["O", 0.2748, 0.8037, 0.768], ["La", 0.0889, 0.8696, 0.769], ["O", 0.862, 0.3641, 0.8814], ["O", 0.4036, 0.8955, 0.5503], ["O", 0.4068, 0.4632, 0.7864], ["O", 0.9533, 0.0002, 0.7926], ["O", 0.6151, 0.4155, 0.8629], ["Y", 0.4991, 0.9793, 0.9262], ["Y", 0.9837, 0.4853, 0.9402], ["La", 0.2844, 0.9937, 0.5044], ["O", 0.0783, 0.6096, 0.9762], ["Y", 0.0175, 0.7287, 0.5084], ["O", 0.4331, 0.0187, 0.7869], ["Y", 0.7583, 0.5335, 0.8793], ["O", 0.673, 0.5082, 0.5914], ["Y", 0.2033, 0.5445, 0.8768], ["O", 0.6925, 0.1037, 0.463], ["O", 0.3143, 0.3406, 0.6624], ["O", 0.8633, 0.1286, 0.721], ["La", 0.5018, 0.5677, 0.5803], ["O", 0.758, 0.0151, 0.6473], ["O", 0.9749, 0.8235, 0.5629], ["O", 0.2292, 0.2306, 0.7682], ["O", 0.9498, 0.9287, 0.879], ["O", 0.6966, 0.8605, 0.8128], ["O", 0.9117, 0.0497, 0.4987], ["O", 0.9461, 0.8249, 0.6419], ["O", 0.9577, 0.5945, 0.6557], ["O", 0.0146, 0.5609, 0.8833], ["O", 0.8282, 0.0578, 0.9519], ["O", 0.1567, 0.6651, 0.4733], ["O", 0.8281, 0.8281, 0.7405], ["La", 0.7615, 0.987, 0.8573], ["O", 0.6119, 0.0043, 0.7314], ["O", 0.6829, 0.6126, 0.8281], ["O", 0.8803, 0.4244, 0.7942], ["La", 0.0617, 0.4497, 0.6815], ["O", 0.4456, 0.5466, 0.6459], ["O", 0.5674, 0.4493, 0.5198], ["La", 0.5529, 0.1657, 0.769], ["O", 0.4383, 0.8513, 0.9643], ["O", 0.8586, 0.3204, 0.4731], ["La", 0.8614, 0.1913, 0.6598], ["O", 0.0763, 0.7895, 0.7077], ["O", 0.6674, 0.3444, 0.7767], ["O", 0.1105, 0.6133, 0.5511], ["O", 0.4575, 0.3251, 0.9416], ["La", 0.275, 0.194, 0.703], ["O", 0.4304, 0.7009, 0.7177], ["O", 0.6479, 0.8921, 0.9057], ["O", 0.0928, 0.9119, 0.4985], ["O", 0.3277, 0.3917, 0.4762], ["O", 0.8694, 0.3915, 0.6803], ["La", 0.4749, 0.8601, 0.7584], ["O", 0.6575, 0.1916, 0.5453]]}, "definitions": "The barrier for holes is the channel's valence edge less the insulator's, and that for electrons is the insulator's conduction edge less the channel's. By our own rule, the glass's valence edge passes over one filled level for every 20 anions, which in oxides usually puts it 0.2 to 0.7 eV under the highest, and with nitrogen can put it further. Its conduction edge passes over up to as many empty levels that are spread over fewer than ten atoms.", "run_times": ["r²SCAN and HSE06 on the channel's crystal in our DFT code (8 atoms): 52 s on 16 vCPUs (AMD EPYC).", "melt, quench and vibrations of the glass with PET-MAD, 6 runs (95 atoms): 1,734 to 2,114 s each on 4 vCPUs (AMD EPYC).", "r²SCAN relaxation of the glass in our DFT code, 6 runs (95 atoms): 116 to 530 s each on 16 vCPUs (AMD EPYC, Intel Xeon).", "levels of the glass in our DFT code, once with HSE06 and twice with dielectric-dependent PBE0, 6 runs (95 atoms): 254 to 1,457 s each on 16 vCPUs (AMD EPYC, Intel Xeon).", "melt and quench of the insulator on the channel with PET-MAD, 10 runs (245 atoms): 675 to 1,575 s each on 16 vCPUs (AMD EPYC, Intel Xeon).", "r²SCAN relaxation of the stack in our DFT code, 10 runs (245 atoms): 369 to 1,183 s each on 16 vCPUs (AMD EPYC, Intel Xeon)."]}